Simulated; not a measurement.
{"formula": "Ca2Sn", "space_group": "Pnma", "property": "band gap", "method": {"name": "HSE06, without phonons or spin–orbit coupling, but for the values that name the coupling", "program": "dft"}, "notes": ["The change that spin–orbit coupling makes to the gap is from HSE06 made self-consistent with it.", "The remaining notes are on the crystal's structure and ground state.", "The ground state's two gaps alone don't show whether spin–orbit coupling has inverted the bands."], "structure": {"cell": {"a": 7.926, "b": 5.067, "c": 9.532}, "sites": [["Ca", "4c", 0.0216, 0.25, 0.1839], ["Ca", "4c", 0.1574, 0.25, 0.5715], ["Sn", "4c", 0.2508, 0.25, 0.8921]], "relaxed_in": "r²SCAN", "starting_structure": "a calculated one from the Materials Project"}, "values": {"band_gap_eV": 0.39, "gap_type": "direct", "valence_top_at": "Γ", "conduction_bottom_at": "Γ", "least_direct_gap_eV": 0.39, "band_gap_with_spin_orbit_eV": 0.37, "least_direct_gap_with_spin_orbit_eV": 0.37}, "measured": ["Measured: band gap 0.9 eV (298 K).", "Measured: band gap 0.9 eV (298 K, from conductivity slope or optical absorption edge, not stated which).", "Measured: band gap 0.9 eV (PbCl2 type)."], "ground_state": {"method": "r²SCAN", "program": "dft", "energy_above_hull_meV_per_atom": 0, "band_gap_eV": 0.31, "band_gap_with_spin_orbit_eV": 0.3, "magnetic_order": "none"}, "notes_on_the_results": {"on_the_method": {"known_error": "In our tests on 27 semiconductors to which it gave under 1 eV, HSE06 missed the measured gap by 0.2 eV on average."}}, "run_times": {"this_property": ["HSE06 single point with band energies, 3 runs (12 atoms): from 22 s (18 k-points, bands at 2 k-points) to 41 s (54 k-points, bands at 3 k-points) on 16 vCPUs, summing to 86 s.", "HSE06+SOC single point (12 atoms, 24 k-points): 88 s on 16 vCPUs (AMD EPYC).", "HSE06+SOC single point with band energies, 2 runs (12 atoms, 24 k-points, bands at 5 k-points): 1.7 to 2.2 min each on 32 vCPUs (AMD EPYC).", "Together these used 2.8 vCPU-hours."]}}